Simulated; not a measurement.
{"formula": "Cs4RbNp3O12", "space_group": "Immm", "property": "refractive index and optical absorption", "method": {"name": "r²SCAN by independent particles, moved to HSE06's gap, without excitons, local fields, phonons or spin–orbit coupling", "program": "dft", "known_error": "In our test on PbTe, whose gap spin–orbit coupling nearly closes, this method falsely made it a solar cell of 28% efficiency."}, "notes": ["Spin–orbit coupling, which is left out, splits a partly filled f shell, and may change the gap and this spectrum markedly.", "The onsets share the error of HSE06's gap. We have no test on such magnets, and in our tests on four magnetic dioxides of actinides HSE06 missed the measured gap by 0.3 eV on average.", "Coordinates of k are in the reciprocal axes of the conventional cell.", "The remaining notes are on the crystal's structure and ground state.", "A partly filled 5f shell has several states in r²SCAN, and a calculation can end in one that is up to 0.1 eV per atom above the lowest, with another gap and another ranking of the magnetic orders. An order of the 5f electrons can distort a crystal far more here than it really does: in our tests it strained a cubic one by 3.5%.", "The ground state's moments on neptunium are the spins alone, without the orbital moments that spin–orbit coupling brings. The real moments on neptunium, and their order, may be quite different, or they may vanish.", "r²SCAN puts the filled 5f levels of neptunium too high and the empty ones too low, so the real gap may be much wider than r²SCAN's, as it was by 1.5 to 2 eV in our tests of three dioxides.", "The ground state's two gaps alone don't show whether spin–orbit coupling has inverted the bands.", "With spin–orbit coupling a gap in r²SCAN is usually too narrow, unless the bands are inverted, so it needn't be nearer the real one than the gap without.", "r²SCAN can choose the wrong magnetic order, or give one to a crystal that really has none."], "caution": "Some of these results are doubtful; see the notes after them.", "structure": {"cell": {"a": 8.99, "b": 9.031, "c": 9.118}, "sites": [["Cs", "8k", 0.25, 0.25, 0.25], ["Rb", "2a", 0, 0, 0], ["Np", "2b", 0, 0.5, 0.5], ["Np", "2c", 0.5, 0.5, 0], ["Np", "2d", 0.5, 0, 0.5], ["O", "4e", 0.2949, 0, 0], ["O", "4f", 0.2616, 0.5, 0], ["O", "4g", 0, 0.2963, 0], ["O", "4h", 0, 0.27, 0.5], ["O", "4i", 0, 0, 0.2978], ["O", "4j", 0.5, 0, 0.2803]], "relaxed_in": "r²SCAN", "starting_structure": "a calculated one from the Alexandria database"}, "values": {"refractive_index_at_long_wavelengths": 1.92, "electronic_permittivity": 3.7, "refractive_index_at_589_nm": 1.97, "refractive_index_at_589_nm_by_polarisation": {"along a": 1.99, "along b": 1.96, "along c": 1.95}, "birefringence_at_long_wavelengths": 0.028, "birefringence_at_589_nm": 0.036, "abbe_number": 28, "onset_of_direct_absorption_at_1_per_μm_eV": 4.11, "onset_above_band_gap_eV": 1.36, "onset_of_direct_absorption_at_10_per_μm_eV": 4.54, "direct_absorption_at_589_nm_per_μm": 0, "efficiency_of_an_ideal_solar_cell_0.5_μm_thick_by_direct_absorption_percent": 0.3}, "ground_state": {"method": "r²SCAN", "program": "dft", "energy_above_hull_meV_per_atom": 19, "magnetic_order": "ferrimagnetic"}, "notes_on_the_results": {"notes": ["Spin–orbit coupling takes much of r²SCAN's gap, so this spectrum, which lacks it, may be far from the real one.", "Every transition is moved up by 2.40 eV, which makes the least direct gap 2.80 eV, as in HSE06. The band gap in HSE06 is 2.75 eV, and without a phonon or the flip of a spin nothing is absorbed between the two.", "The transition across r²SCAN's least direct gap, at the zone-boundary point k = (0, 0, 1), is forbidden or nearly so: its Kane energy 2|p|²/m is under 0.01 eV. No transition at that point up to 3.0 eV higher has a mean Kane energy of 1 eV.", "Direct absorption that is under 1 per μm, but can still matter in a thick piece, begins at the least direct gap of 2.80 eV.", "Some polarisation reaches 1 per μm at 3.72 eV, and each has done so by 4.09 eV. But they don't all reach it at once until 4.24 eV. By axis, it is first reached at 4.08 eV along a, 3.72 eV along b and 3.82 eV along c.", "Up to 10 eV, the mean ε₂, smoothed by 0.1 eV, has peaks of 2.5 at 4.8 eV, 2.0 at 5.8 eV, 2.4 at 7.1 eV and 3.4 at 8.7 eV.", "Sunlight (AM1.5G) offers 3.5 mA/cm² above the band gap of 2.75 eV, of which a film 500 nm thick on a mirror, with no reflection at its front, absorbs 0.1. With only the radiative loss of a perfect absorber with that gap, a film's efficiency would be 0.3%. That is as uncertain as the absorption near the edge.", "The shift exceeds the gap that it corrects, so the strength of the absorption near the edge is uncertain. Where that absorption is strong, the index is uncertain too, even at long wavelengths. In a magnet one shift for all transitions is crude, and those within an ion's own shell, which colour many such crystals, are missing. With Np, spin–orbit coupling could lower the edge by anything from almost nothing to about 1.2 eV, and no value from this spectrum is corrected for that. If p, d or f levels of Np form a band edge, spin–orbit coupling mixes them, which can brighten a weak or forbidden transition, though not one that parity forbids, and can shrink the spread between polarisations. r²SCAN misplaces the f levels of Np, so the transitions from or to them are unreliable.", "The remaining notes are on the crystal's structure and ground state.", "The crystal's relaxation began in space group Im-3m with 20 atoms in the primitive cell, and didn't keep that symmetry.", "Its opposed Np moments are equal, as in an antiferromagnet, and it counts as ferrimagnetic only because no symmetry relates their sites."]}, "run_times": {"this_property": ["HSE06 single point with band energies, 2 runs (20 atoms, 3×3×3 k-mesh, bands at 6 k-points, spin-polarised): 4.8 to 6.5 min each on 16 vCPUs (Intel Xeon).", "PBEsol+U single point, 2 runs (20 atoms, 2×2×2 k-mesh, spin-polarised): 23 to 36 s each on 4 vCPUs (Intel Xeon).", "PBEsol+U search for the lowest filling of the orbitals (20 atoms, 2×2×2 k-mesh, spin-polarised, light settings): 1.7 min on 4 vCPUs (Intel Xeon).", "r²SCAN single point with independent-particle optics, 2 runs (20 atoms, 96 k-points, spin-polarised): 44 s (1 k-point for the optics, 61 empty bands) and 9.9 min (109 empty bands, k·p interpolation between the k-points) on 16 vCPUs (Intel Xeon).", "Together these used 6.0 vCPU-hours."]}}